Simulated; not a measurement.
{"formula": "Na4CdPt3O8", "space_group": "C2/m", "property": "relaxed structure and formation energy", "method": {"name": "r²SCAN", "program": "dft", "known_error": "On oxides and halides in our tests, it missed measured formation enthalpies by 0.07 eV per atom and volumes by 1% on average. Its competing phases and elements may have used any of our builds. Put on one zero, their energies agreed within 0.13 meV per atom in nine of ten, but about one magnetic run in fifty ended in another state."}, "notes": ["A learned potential took the relaxation's first steps, and DFT finished it. No distortion of lower symmetry was looked for, except any that an order of spins or orbitals brings, so the crystal may be unstable against one.", "The values with spin–orbit coupling rest on a further run, with no atom moved. All the others leave it out.", "The hull is built from a list of measured and predicted phases of these elements, in the same method. Most of those were relaxed by a learned potential and then loosely by DFT, which in a few left the potential's cell as it was.", "In our tests the cohesive energies of 22 transition metals missed by 0.4 eV per atom on average, and a compound carries its elements' errors in proportion.", "A label such as Na1 counts that element's sites, in the structure's order.", "The formation energy is relative to bcc Na, hcp Cd, fcc Pt and O₂ molecules.", "Our list of phases has no other structure of this formula, so none was compared.", "The gap of an oxide of Zn, Cd, In or tetravalent Sn in r²SCAN is often half the real one."], "caution": "Some of these results are doubtful; see the notes after them.", "values": {"formation_energy_eV_per_atom": -1.184, "energy_above_hull_meV_per_atom": 56, "cohesive_energy_eV_per_atom": 4.01, "band_gap_eV": 1.32, "density_g_per_cm3": 7.8, "volume_Å3_per_atom": 12.22, "magnetic_order": "none", "formation_energy_with_spin_orbit_eV_per_atom": -1.193, "band_gap_with_spin_orbit_eV": 1.27, "dimensions_of_bonding": 3, "is_polar": false, "nearest_neighbours_Å": {"Pt–O": 2.03, "Na–O": 2.2, "Cd–O": 2.23}, "neighbours": {"Na1": "6 O (2 at 2.20 and 4 at 2.47 Å, the nearest two 180° apart) [NaO₆ octahedron, uneven bonds, angles 75 to 105°]", "Na2": "6 O (4 at 2.29 and 2 at 2.55 Å)", "Na3": "6 O (2 at 2.32, 2 at 2.39 and 2 at 3.13 Å), 2 Pt at 3.05 Å and 2 Na at 3.12 Å [2 more O at 3.39 Å]", "Cd": "6 O (4 at 2.23 and 2 at 2.62 Å)", "Pt1": "4 O at 2.03 Å [PtO₄ square]", "Pt2": "6 O at 2.05 Å [PtO₆ octahedron, angles 80 to 100°]", "O1": "2 Pt at 2.05 Å and 3 Na (1 at 2.20 and 2 at 2.39 Å)", "O2": "2 Pt at 2.05 Å (99° apart), 3 Na (2 at 2.32 and 1 at 2.55 Å) and 1 Cd at 2.62 Å", "O3": "2 Pt at 2.03 and 2.05 Å, 1 Cd at 2.23 Å and 3 Na (1 at 2.29, 1 at 2.47 and 1 at 3.13 Å)"}, "shortest_distances_of_other_pairs_Å": {"Na–Cd": 3.05, "Cd–Pt": 3.12, "Pt–Pt": 3.12}, "lowest_mixture_of_other_formulas": [{"formula": "Na2PtO3", "space_group": "Fddd", "share_of_atoms": 0.675, "formation_energy_eV_per_atom": -1.335, "structure_is_from": "the Materials Project"}, {"formula": "NaPt3O4", "space_group": "Pm-3n", "share_of_atoms": 0.2, "formation_energy_eV_per_atom": -0.91, "structure_is_from": "the Materials Project"}, {"formula": "CdO", "space_group": "Fm-3m", "share_of_atoms": 0.125, "formation_energy_eV_per_atom": -1.257, "structure_is_from": "the Materials Project"}], "energy_above_that_mixture_meV_per_atom": 56}, "structure": {"cell": {"a": 11.667, "b": 6.237, "c": 6.092, "beta": 118.12}, "sites": [["Na", "2a", 0, 0, 0], ["Na", "2b", 0, 0.5, 0], ["Na", "4f", 0.25, 0.25, 0.5], ["Cd", "2c", 0, 0, 0.5], ["Pt", "2d", 0, 0.5, 0.5], ["Pt", "4e", 0.25, 0.25, 0], ["O", "4i", 0.2138, 0, 0.1766], ["O", "4i", 0.252, 0, 0.7839], ["O", "8j", 0.0537, 0.2715, 0.7683]], "relaxed_in": "r²SCAN", "before_relaxation": {"source": "a calculated one from the Alexandria database", "space_group": "C2/m", "cell": {"a": 11.881, "b": 6.338, "c": 6.179, "beta": 118.09}, "sites": [["Na", "2a", 0, 0, 0], ["Na", "2b", 0, 0.5, 0], ["Na", "4f", 0.25, 0.25, 0.5], ["Cd", "2c", 0, 0, 0.5], ["Pt", "2d", 0, 0.5, 0.5], ["Pt", "4e", 0.25, 0.25, 0], ["O", "4i", 0.2128, 0, 0.1746], ["O", "4i", 0.2526, 0, 0.7855], ["O", "8j", 0.0545, 0.2732, 0.7667]]}}, "notes_on_the_results": {"notes": ["Through its 6 O, Na1 shares edges with 6 Na, 2 Cd and 4 Pt, and corners with 4 Pt. Through its 6 O, Na2 shares edges with 6 Na and 6 Pt, and corners with 6 Cd. Through its 6 O, Na3 shares edges with 6 Na, 2 Cd and 2 Pt, and corners with 8 Pt. Through its 6 O, Cd shares edges with 6 Na and 6 Pt, and corners with 6 Na. Through its 4 O, Pt1 shares edges with 2 Na and 2 Cd, and corners with 8 Na and 4 Pt (Pt–O–Pt 115°). Through its 6 O, Pt2 shares edges with 6 Na, 2 Cd and 2 Pt, and corners with 6 Na and 2 Pt (Pt–O–Pt 115°).", "No moments survive from a start with parallel spins.", "Whether the band gap is direct is left open, since the calculated cell is nearly 2 copies of a smaller one, whose bands it folds together."]}, "run_times": {"relaxation_and_ground_state": ["The learned potential PET-MAD, first guess at the structure, which DFT may not use (16 atoms): 15 s on 4 vCPUs (Intel Xeon).", "r²SCAN single point, 2 runs (16 atoms): 12 s (32 k-points) and 24 s (48 k-points, spin-polarised) on 4 vCPUs (Intel Xeon).", "r²SCAN single point (16 atoms, 192 k-points): 6 s on 16 vCPUs (AMD EPYC).", "r²SCAN relaxation (16 atoms, 48 k-points, 6 steps): 10 s on 16 vCPUs (Intel Xeon).", "r²SCAN single point with band energies (16 atoms, 48 k-points, bands at 104 k-points): 6 s on 16 vCPUs (AMD EPYC).", "r²SCAN single point with band energies (16 atoms, 48 k-points, bands at 47 k-points): 23 s on 4 vCPUs (Intel Xeon).", "r²SCAN+SOC single point with band energies (16 atoms, 32 k-points, bands at 13 k-points): 12 s on 16 vCPUs (Intel Xeon).", "Together these used 14 vCPU-minutes."]}}